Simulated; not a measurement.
{"formula": "Sc4Ga2Al5", "space_group": "P2/m", "property": "electric field gradients and quadrupole couplings", "method": {"name": "r²SCAN", "program": "dft", "known_error": "In our tests on 74 crystals, 83 quadrupole couplings of various elements lay typically 10% from the measured ones, and within 25% four times in five, though small ones can be far off."}, "notes": ["The gradients are for atoms at rest. Vzz is the tensor's principal value of largest size. A coupling is the size of eQVzz/h, for the isotope's tabulated quadrupole moment Q (Stone, IAEA, INDC(NDS)-0833, 2021). A site's number counts its element's sites in the structure's order."], "caution": "Some of these results are doubtful; see the notes after them.", "values": {"sites": {"Sc1": {"Vzz_1e21_V_per_m2": -1.4, "asymmetry": 0.42, "isotope": "45Sc", "quadrupole_coupling_size_MHz": 7.45, "highest_NQR_line_MHz": 1.57}, "Sc2": {"Vzz_1e21_V_per_m2": -0.73, "asymmetry": 0.87, "isotope": "45Sc", "quadrupole_coupling_size_MHz": 3.9, "highest_NQR_line_MHz": 0.768}, "Ga": {"Vzz_1e21_V_per_m2": 4.03, "asymmetry": 0.43, "isotope": "69Ga", "quadrupole_coupling_size_MHz": 16.6, "highest_NQR_line_MHz": 8.58}, "Al1": {"Vzz_1e21_V_per_m2": -2.51, "asymmetry": 0.26, "Vzz_axis": "at 60° to its shortest bond (to Al)", "isotope": "27Al", "quadrupole_coupling_size_MHz": 8.9, "highest_NQR_line_MHz": 2.63}, "Al2": {"Vzz_1e21_V_per_m2": -1.25, "asymmetry": 0.46, "Vzz_axis": "at 65° to its shortest bond (to Ga)", "isotope": "27Al", "quadrupole_coupling_size_MHz": 4.43, "highest_NQR_line_MHz": 1.28}, "Al3": {"Vzz_1e21_V_per_m2": -1.63, "asymmetry": 0.37, "Vzz_axis": "at 67° to its shortest bond (to Ga)", "isotope": "27Al", "quadrupole_coupling_size_MHz": 5.78, "highest_NQR_line_MHz": 1.69}}}, "structure": {"cell": {"a": 7.094, "b": 3.143, "c": 9.179, "beta": 94.39}, "sites": [["Sc", "2m", 0.2235, 0, 0.5568], ["Sc", "2m", 0.3325, 0, 0.1149], ["Ga", "2n", 0.4387, 0.5, 0.365], ["Al", "1b", 0, 0.5, 0], ["Al", "2n", 0.0628, 0.5, 0.2967], ["Al", "2n", 0.3051, 0.5, 0.835]], "relaxed_in": "r²SCAN", "starting_structure": "a calculated one from the Alexandria database"}, "ground_state": {"method": "r²SCAN", "program": "dft", "energy_above_hull_meV_per_atom": 103, "magnetic_order": "none"}, "notes_on_the_results": {"notes": ["By Löwdin's projections, Al1's p orbital along the axis of Vzz holds 0.92 electrons, and the two across it 0.71 each on average; Al2's p orbital along the axis of Vzz holds 0.87 electrons, and the two across it 0.74 each on average; Al3's p orbital along the axis of Vzz holds 0.90 electrons, and the two across it 0.74 each on average. These counts move charge from anions to cations, so they compare only between sites with like neighbours, and to about 0.03 electron. In our tests such counts followed large changes of a gradient, but not always those of about 10%.", "At Sc1, Sc2 and Ga, a coarser mesh of k-points may change the gradient by up to a quarter, or by 0.04 × 10²¹ V/m² where it is small.", "Where the asymmetry is near 1, Vzz's sign and axis say little."]}, "run_times": {"this_property": ["r²SCAN single point with electric field gradients, 2 runs (11 atoms): 9 s (440 k-points) and 19 s (900 k-points) on 16 vCPUs (AMD EPYC).", "r²SCAN single point (11 atoms, 440 k-points): 13 s on 16 vCPUs (AMD EPYC).", "Together these used 11 vCPU-minutes."]}}